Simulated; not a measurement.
{"formula": "PdCu5Al6", "space_group": "Cmmm", "property": "relaxed structure and formation energy", "method": {"name": "r²SCAN", "program": "dft", "known_error": "On alloys and other crystals with few anions or none in our tests, it missed measured formation enthalpies by 0.05 eV per atom and volumes by 1.5% on average. Its competing phases and elements may have used any of our builds. Put on one zero, their energies agreed within 0.13 meV per atom in nine of ten, but about one magnetic run in fifty ended in another state."}, "notes": ["A learned potential took the relaxation's first steps, and DFT finished it. No distortion of lower symmetry was looked for, except any that an order of spins or orbitals brings, so the crystal may be unstable against one.", "The hull is built from a list of measured and predicted phases of these elements, in the same method. Most of those were relaxed by a learned potential and then loosely by DFT, which in a few left the potential's cell as it was.", "In our tests the cohesive energies of 22 transition metals missed by 0.4 eV per atom on average, and a compound carries its elements' errors in proportion.", "The states at the Fermi level are averaged over about 0.1 eV.", "A label such as Cu1 counts that element's sites, in the structure's order.", "The formation energy is relative to fcc Pd (ferromagnetic in r²SCAN, unlike the real metal; the moments lower that metal by about 10 meV per Pd atom), fcc Cu and fcc Al.", "Our list of phases has no other structure of this formula, so none was compared."], "structure": {"cell": {"a": 4.245, "b": 12.659, "c": 5.863}, "sites": [["Pd", "2a", 0, 0, 0], ["Cu", "2d", 0, 0, 0.5], ["Cu", "4i", 0, 0.3336, 0], ["Cu", "4j", 0, 0.3329, 0.5], ["Al", "4l", 0, 0.5, 0.2567], ["Al", "8n", 0, 0.169, 0.251]], "relaxed_in": "r²SCAN", "before_relaxation": {"source": "a calculated one from the Alexandria database", "space_group": "Cmmm", "cell": {"a": 4.147, "b": 12.491, "c": 6.274}, "sites": [["Pd", "2a", 0, 0, 0], ["Cu", "2d", 0, 0, 0.5], ["Cu", "4i", 0, 0.3336, 0], ["Cu", "4j", 0, 0.3317, 0.5], ["Al", "4l", 0, 0.5, 0.2575], ["Al", "8n", 0, 0.1684, 0.2496]]}}, "values": {"formation_energy_eV_per_atom": -0.314, "energy_above_hull_meV_per_atom": 41, "cohesive_energy_eV_per_atom": 4.07, "band_gap_eV": 0.0, "states_at_fermi_level_per_eV_per_atom": 0.19, "unenhanced_sommerfeld_coefficient_mJ_per_K2_per_mol_of_atoms": 0.44, "density_g_per_cm3": 6.18, "volume_Å3_per_atom": 13.13, "magnetic_order": "none", "dimensions_of_bonding": 3, "is_polar": false, "nearest_neighbours_Å": {"Cu–Al": 2.54, "Pd–Al": 2.6}, "neighbours": {"Pd": "8 Al at 2.60 Å and 6 Cu (2 at 2.93 and 4 at 2.99 Å)", "Cu1": "8 Al (4 at 2.56 and 4 at 2.59 Å), 2 Pd at 2.93 Å and 4 Cu at 3.00 Å", "Cu2": "8 Al (2 at 2.55, 4 at 2.58 and 2 at 2.59 Å), 4 Cu (2 at 2.93 and 2 at 3.00 Å) and 2 Pd at 2.99 Å", "Cu3": "8 Al (2 at 2.54, 2 at 2.55 and 4 at 2.58 Å) and 6 Cu (2 at 2.93, 2 at 2.98 and 2 at 3.00 Å)", "Al1": "6 Cu (2 at 2.55, 2 at 2.56 and 2 at 2.59 Å), 2 Pd at 2.60 Å and 6 Al (1 at 2.85 and 5 at 3.01 Å)", "Al2": "7 Cu at 2.54 to 2.59 Å, 1 Pd at 2.60 Å and 6 Al at 2.92 to 3.01 Å"}, "lowest_mixture_of_other_formulas": [{"formula": "CuAl", "space_group": "C2/m", "share_of_atoms": 0.683, "formation_energy_eV_per_atom": -0.238, "structure_is_from": "the Materials Project"}, {"formula": "Pd2Al3", "space_group": "P-3m1", "share_of_atoms": 0.208, "formation_energy_eV_per_atom": -0.804, "structure_is_from": "the Materials Project"}, {"formula": "Cu9Al4", "space_group": "P-43m", "share_of_atoms": 0.108, "formation_energy_eV_per_atom": -0.23, "structure_is_from": "the Materials Project"}], "energy_above_that_mixture_meV_per_atom": 41}, "notes_on_the_results": {"notes": ["No lower state came from starting with parallel spins."]}, "run_times": {"relaxation_and_ground_state": ["The learned potential PET-MAD, first guess at the structure, which DFT may not use (12 atoms): 9 s on 4 vCPUs (AMD EPYC).", "r²SCAN single point, 5 runs (12 atoms): from 9 s (192 k-points, light settings) to 25 s (576 k-points) on 4 vCPUs (AMD EPYC), summing to 78 s.", "r²SCAN relaxation, 2 runs (12 atoms): 13 s (270 k-points, 6 steps) and 18 s (576 k-points, 5 steps) on 16 vCPUs (AMD EPYC).", "r²SCAN single point with band energies (12 atoms, 320 k-points, bands at 244 k-points): 8 s on 16 vCPUs (AMD EPYC).", "Together these used 16 vCPU-minutes."]}}